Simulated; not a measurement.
{"material": "Fe(110) on Si₃N₄(10−10) (β-silicon nitride structure)", "family": "metal films on covalent crystals", "design": {"metal": "Fe(110)", "substrate": "Si3N4(10-10)"}, "interface": "Fe(110) on Si₃N₄(10−10) (β-silicon nitride structure)", "metal_structure": "bcc", "model": "A clean film on a clean face, at 0 K. It is strained to a common cell with at least six of its atoms to a layer, and never to a smaller one or a multiple of that, even where the two lattices match, so it usually meets the face at many different sites. The work of adhesion is the work to part them, or twice the metal's surface energy if that is less. The contact angle follows from it by the Young–Dupré equation.", "method": "r²SCAN+rVV10 with PAW at 450 eV, in the DFT code. The learned potential PET-MAD searched for the face's reconstruction and the film's placing, and DFT relaxed the lowest that it found, with the ceramic's lower half held and the film's outer layers rigid. There is no dipole correction. Each material's crystal and surface energy, and an insulator's band edges, were calculated once beforehand, and aren't among this design's timed runs.", "check_against_measurements": {"summary": "This method failed its check. The work of adhesion was compared with published wetting, mostly read at second hand. Nearly all is of liquid drops, whose works were divided by 0.78, the median ratio of the liquids' measured tensions to the calculated surface energies. On 27 pairs, changes were 0.65 J/m² off, where 0.45 was allowed and predicting none gives 0.61, and the values were 0.7 J/m² too high on average, perhaps because the measured faces were oxidised. Changes of metal on one crystal were 0.44 off, against 0.70, and changes of crystal 0.92, against 0.36. The angle was not scored, and the height and the barrier are unchecked. Only six of the listed crystals were compared, and no film of Sb, Bi or a compound.", "properties": {}}, "warnings": ["PET-MAD has no spin and distorts iron films, so this placing is little better than random. A defect left in the film can lower the work by about 0.25 J/m².", "The pair was screened for reactions by a potential with no spin, which can miss this metal's."], "work_of_adhesion_J_per_m2": 2.95, "work_to_part_J_per_m2": 2.95, "work_to_part_before_sides_relax_J_per_m2": 4.11, "work_to_part_by_PET_MAD_J_per_m2": 3.34, "given_back_as_sides_relax_J_per_m2": {"film": 0.19, "ceramic": 0.97}, "contact_angle_degrees": 88, "metal_surface_energy_J_per_m2": 2.84, "ceramic_surface_energy_mean_of_both_faces_J_per_m2": 2.86, "first_layer_above_highest_ceramic_atom_angstrom": 1.76, "first_layer_to_nearest_ceramic_atom": {"Fe–Si": {"least_angstrom": 2.27, "mean_angstrom": 2.67, "film_atoms": 11, "film_atoms_near_the_least": 6, "near_means_within_angstrom": 0.35}, "Fe–N": {"least_angstrom": 1.96, "mean_angstrom": 2.42, "film_atoms": 11, "film_atoms_near_the_least": 4, "near_means_within_angstrom": 0.35}}, "in_the_top_angstrom_of_a_cell_of_the_bare_face": "3 N and 3 Si", "area_angstrom2": 66.2, "film_principal_strains": [0.0552, -0.0107], "angle_as_laid_between_film_shortest_in_plane_bond_and_face_shortest_repeat_degrees": 16.2, "k_mesh": [4, 3, 1], "electron_barrier_with_HSE06_edges_eV": 3.36, "ceramic_HSE06_gap_on_its_mesh_eV": 5.77, "barrier_range_over_the_middle_atoms_eV": 0.84, "barrier_definition": "The bulk's HSE06 conduction edge, lined up on the electrostatic potential at the slab's middle atoms, less the slab's r²SCAN+rVV10 Fermi level. The range is the span of those atoms' line-ups. That span is between single sites of a thin, relaxed slab, and isn't the mean's error. In 173 test designs the innermost atoms alone moved the mean by at most about 0.25 eV.", "bulk_HSE06_and_r2SCAN_edges_seconds_on_16_CPUs": 40, "structure_relaxed_by_PET_MAD": {"cell_angstrom": [[-7.595, 0.0, 0.0], [0.0, -8.712, 0.0], [0.0, 0.0, 29.599]], "elements": ["Si", "Si", "Si", "N", "N", "N", "N", "N", "N", "N", "N", "N", "Si", "Si", "Si", "Si", "Si", "Si", "N", "N", "N", "N", "N", "N", "Si", "Si", "Si", "Si", "Si", "Si", "N", "N", "N", "N", "N", "N", "N", "N", "N", "Si", "Si", "Si", "Si", "Si", "Si", "N", "N", "N", "N", "N", "N", "N", "N", "N", "Si", "Si", "Si", "Si", "Si", "Si", "N", "N", "N", "N", "N", "N", "Si", "Si", "Si", "Si", "Si", "Si", "N", "N", "N", "N", "N", "N", "N", "N", "N", "Si", "Si", "Si", "Fe", "Fe", "Fe", "Fe", "Fe", "Fe", "Fe", "Fe", "Fe", "Fe", "Fe", "Fe", "Fe", "Fe", "Fe", "Fe", "Fe", "Fe", "Fe", "Fe", "Fe", "Fe", "Fe", "Fe", "Fe", "Fe", "Fe", "Fe", "Fe", "Fe", "Fe", "Fe", "Fe", "Fe", "Fe", "Fe", "Fe", "Fe", "Fe", "Fe", "Fe", "Fe", "Fe", "Fe"], "positions_angstrom": [[-6.897, -5.082, 6.013], [-6.897, -2.178, 6.013], [-6.897, -7.986, 6.013], [-3.353, -3.631, 5.623], [-3.353, -0.727, 5.623], [-3.353, -6.535, 5.623], [-6.223, -3.63, 5.5], [-6.223, -0.726, 5.5], [-6.223, -6.534, 5.5], [-0.947, -5.082, 6.26], [-0.947, -2.178, 6.26], [-0.947, -7.986, 6.26], [-1.952, -3.63, 6.452], [-1.952, -0.726, 6.452], [-1.952, -6.534, 6.452], [-4.714, -3.63, 6.474], [-4.714, -0.726, 6.474], [-4.714, -6.534, 6.474], [-5.263, -5.082, 7.446], [-5.263, -2.178, 7.446], [-5.263, -7.986, 7.446], [-2.349, -3.63, 8.165], [-2.349, -0.726, 8.165], [-2.349, -6.534, 8.165], [-2.426, -5.082, 9.063], [-2.426, -2.178, 9.063], [-2.426, -7.986, 9.063], [-5.419, -5.082, 9.233], [-5.419, -2.178, 9.233], [-5.419, -7.986, 9.233], [-6.279, -3.63, 9.655], [-6.279, -0.726, 9.655], [-6.279, -6.534, 9.655], [-1.037, -5.082, 10.09], [-1.037, -2.178, 10.09], [-1.037, -7.986, 10.09], [-3.875, -5.082, 10.01], [-3.875, -2.178, 10.01], [-3.875, -7.986, 10.01], [-0.212, -3.63, 10.495], [-0.212, -0.726, 10.495], [-0.212, -6.534, 10.495], [-3.628, -5.086, 11.728], [-3.626, -2.181, 11.725], [-3.629, -7.986, 11.729], [-7.607, -3.628, 12.216], [-7.605, -0.724, 12.215], [-7.61, -6.53, 12.216], [-2.814, -3.631, 12.241], [-2.814, -0.728, 12.241], [-2.812, -6.535, 12.238], [-5.199, -5.095, 12.446], [-5.2, -2.186, 12.431], [-5.199, -7.987, 12.452], [-6.029, -3.64, 12.871], [-6.027, -0.735, 12.874], [-6.04, -6.539, 12.892], [-1.398, -3.627, 13.258], [-1.396, -0.725, 13.255], [-1.401, -6.53, 13.258], [-1.425, -5.074, 14.236], [-1.408, -2.174, 14.237], [-1.414, -7.985, 14.227], [-6.209, -3.644, 14.586], [-6.204, -0.752, 14.59], [-6.278, -6.542, 14.613], [-6.202, -5.083, 15.536], [-6.129, -2.203, 15.514], [-6.22, -8.01, 15.526], [-1.444, -5.063, 15.975], [-1.412, -2.175, 15.976], [-1.441, -7.979, 15.965], [-2.233, -3.605, 16.521], [-2.238, -0.719, 16.475], [-2.28, -6.53, 16.439], [-4.704, -5.11, 16.384], [-4.62, -2.245, 16.386], [-4.676, -8.012, 16.302], [0.131, -4.966, 16.707], [0.192, -2.182, 16.669], [0.118, -8.089, 16.687], [-3.902, -3.718, 17.097], [-3.913, -0.74, 16.873], [-4.001, -6.554, 17.007], [-7.672, -7.521, 18.558], [-9.912, -9.248, 18.617], [-8.151, -5.232, 18.542], [-10.017, -6.666, 18.503], [-12.604, -8.134, 18.418], [-7.014, -9.636, 18.101], [-9.388, -3.102, 18.576], [-11.322, -4.448, 19.216], [-5.832, -5.71, 18.422], [-12.261, -2.042, 18.523], [-6.92, -3.375, 18.136], [-6.479, -8.445, 20.283], [-8.447, -10.1, 20.193], [-7.196, -6.12, 20.33], [-9.277, -7.724, 20.345], [-11.655, -9.122, 20.277], [-6.163, -2.088, 20.206], [-7.91, -3.724, 20.277], [-9.704, -5.36, 20.329], [-12.078, -6.662, 20.181], [-10.59, -2.457, 20.357], [-13.179, -4.387, 20.27], [-7.724, -7.381, 22.08], [-9.795, -8.965, 22.08], [-8.414, -5.005, 22.08], [-10.486, -6.589, 22.08], [-12.557, -8.173, 22.08], [-7.033, -9.757, 22.08], [-9.105, -2.629, 22.08], [-11.176, -4.213, 22.08], [-5.652, -5.797, 22.08], [-11.866, -1.837, 22.08], [-6.343, -3.421, 22.08], [-6.343, -7.777, 24.099], [-8.414, -9.361, 24.099], [-7.033, -5.401, 24.099], [-9.105, -6.985, 24.099], [-11.176, -8.569, 24.099], [-5.652, -1.441, 24.099], [-7.724, -3.025, 24.099], [-9.795, -4.609, 24.099], [-11.866, -6.193, 24.099], [-10.486, -2.233, 24.099], [-12.557, -3.817, 24.099]]}, "structure_relaxed_by_DFT": {"cell_angstrom": [[-7.595, 0.0, 0.0], [0.0, -8.712, 0.0], [0.0, 0.0, 29.599]], "elements": ["Si", "Si", "Si", "N", "N", "N", "N", "N", "N", "N", "N", "N", "Si", "Si", "Si", "Si", "Si", "Si", "N", "N", "N", "N", "N", "N", "Si", "Si", "Si", "Si", "Si", "Si", "N", "N", "N", "N", "N", "N", "N", "N", "N", "Si", "Si", "Si", "Si", "Si", "Si", "N", "N", "N", "N", "N", "N", "N", "N", "N", "Si", "Si", "Si", "Si", "Si", "Si", "N", "N", "N", "N", "N", "N", "Si", "Si", "Si", "Si", "Si", "Si", "N", "N", "N", "N", "N", "N", "N", "N", "N", "Si", "Si", "Si", "Fe", "Fe", "Fe", "Fe", "Fe", "Fe", "Fe", "Fe", "Fe", "Fe", "Fe", "Fe", "Fe", "Fe", "Fe", "Fe", "Fe", "Fe", "Fe", "Fe", "Fe", "Fe", "Fe", "Fe", "Fe", "Fe", "Fe", "Fe", "Fe", "Fe", "Fe", "Fe", "Fe", "Fe", "Fe", "Fe", "Fe", "Fe", "Fe", "Fe", "Fe", "Fe", "Fe", "Fe"], "positions_angstrom": [[-6.897, -5.082, 6.013], [-6.897, -2.178, 6.013], [-6.897, -7.986, 6.013], [-3.353, -3.631, 5.623], [-3.353, -0.727, 5.623], [-3.353, -6.535, 5.623], [-6.223, -3.63, 5.5], [-6.223, -0.726, 5.5], [-6.223, -6.534, 5.5], [-0.947, -5.082, 6.26], [-0.947, -2.178, 6.26], [-0.947, -7.986, 6.26], [-1.952, -3.63, 6.452], [-1.952, -0.726, 6.452], [-1.952, -6.534, 6.452], [-4.714, -3.63, 6.474], [-4.714, -0.726, 6.474], [-4.714, -6.534, 6.474], [-5.263, -5.082, 7.446], [-5.263, -2.178, 7.446], [-5.263, -7.986, 7.446], [-2.349, -3.63, 8.165], [-2.349, -0.726, 8.165], [-2.349, -6.534, 8.165], [-2.426, -5.082, 9.063], [-2.426, -2.178, 9.063], [-2.426, -7.986, 9.063], [-5.419, -5.082, 9.233], [-5.419, -2.178, 9.233], [-5.419, -7.986, 9.233], [-6.279, -3.63, 9.655], [-6.279, -0.726, 9.655], [-6.279, -6.534, 9.655], [-1.037, -5.082, 10.09], [-1.037, -2.178, 10.09], [-1.037, -7.986, 10.09], [-3.875, -5.082, 10.01], [-3.875, -2.178, 10.01], [-3.875, -7.986, 10.01], [-0.212, -3.63, 10.495], [-0.212, -0.726, 10.495], [-0.212, -6.534, 10.495], [-3.63, -5.078, 11.732], [-3.63, -2.175, 11.732], [-3.63, -7.982, 11.732], [-7.603, -3.628, 12.206], [-7.603, -0.717, 12.204], [-7.603, -6.53, 12.209], [-2.808, -3.624, 12.231], [-2.809, -0.723, 12.226], [-2.809, -6.529, 12.22], [-5.203, -5.082, 12.437], [-5.204, -2.179, 12.435], [-5.203, -7.982, 12.437], [-6.032, -3.632, 12.891], [-6.03, -0.724, 12.886], [-6.033, -6.532, 12.899], [-1.392, -3.619, 13.251], [-1.394, -0.714, 13.246], [-1.399, -6.528, 13.244], [-1.422, -5.076, 14.207], [-1.394, -2.162, 14.211], [-1.432, -7.975, 14.206], [-6.27, -3.638, 14.591], [-6.255, -0.728, 14.585], [-6.272, -6.535, 14.602], [-6.242, -5.083, 15.558], [-6.184, -2.182, 15.52], [-6.237, -7.994, 15.542], [-1.432, -5.075, 15.947], [-1.364, -2.156, 15.953], [-1.448, -7.964, 15.952], [-2.21, -3.595, 16.436], [-2.236, -0.718, 16.453], [-2.297, -6.519, 16.447], [-4.67, -5.074, 16.284], [-4.611, -2.186, 16.24], [-4.694, -8.002, 16.325], [0.1, -5.075, 16.724], [0.186, -2.198, 16.708], [0.091, -8.008, 16.668], [-3.894, -3.621, 16.902], [-3.917, -0.737, 16.91], [-3.989, -6.531, 16.965], [-7.678, -7.61, 18.583], [-9.885, -9.23, 18.746], [-8.382, -5.254, 18.623], [-10.423, -6.756, 18.902], [-12.527, -8.328, 18.772], [-7.12, -9.949, 18.495], [-9.36, -2.957, 18.707], [-11.35, -4.483, 18.999], [-5.667, -5.99, 18.832], [-12.034, -2.106, 18.802], [-6.539, -3.607, 18.486], [-6.41, -8.008, 20.691], [-8.47, -9.597, 20.661], [-7.113, -5.629, 20.686], [-9.099, -7.233, 20.735], [-11.213, -8.808, 20.724], [-5.772, -1.641, 20.692], [-7.797, -3.246, 20.636], [-9.813, -4.854, 20.731], [-11.931, -6.436, 20.775], [-10.566, -2.474, 20.733], [-12.725, -4.019, 20.749], [-7.791, -7.612, 22.708], [-9.862, -9.196, 22.708], [-8.482, -5.236, 22.708], [-10.553, -6.82, 22.708], [-12.624, -8.404, 22.708], [-7.101, -9.988, 22.708], [-9.172, -2.86, 22.708], [-11.243, -4.444, 22.708], [-5.72, -6.028, 22.708], [-11.934, -2.068, 22.708], [-6.41, -3.652, 22.708], [-6.41, -8.008, 24.726], [-8.482, -9.592, 24.726], [-7.101, -5.632, 24.726], [-9.172, -7.216, 24.726], [-11.243, -8.8, 24.726], [-5.72, -1.672, 24.726], [-7.791, -3.256, 24.726], [-9.862, -4.84, 24.726], [-11.934, -6.424, 24.726], [-10.553, -2.464, 24.726], [-12.624, -4.048, 24.726]]}, "notes_on_the_results": {"warnings": ["The ceramic's top, from which the height is taken, is at its highest Si, and 0.25 Å above the bare face's. Of the atoms in its outer 1 Å, 6 of 9 Si have risen by 0.14 to 0.76 Å, 5 of 9 N have risen by 0.11 to 0.47 Å, 3 of 9 Si have sunk by 0.16 to 0.25 Å and 3 of 9 N have sunk by 0.38 to 0.47 Å. The rest have kept their heights within 0.1 Å."]}, "run_times": ["search of a film's placings with PET-MAD (128 atoms): 146 s on 16 vCPUs (AMD EPYC).", "r²SCAN+rVV10 relaxation of a slab (128 atoms): 1,699 s on 60 vCPUs (AMD EPYC).", "r²SCAN+rVV10 relaxation of a slab, 5 runs (44 to 84 atoms): 91 to 699 s each on 16 vCPUs (AMD EPYC).", "r²SCAN+rVV10 levels of a slab (128 atoms): 81 s on 60 vCPUs (AMD EPYC)."]}